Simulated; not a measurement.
{"formula": "HoCo3B2", "space_group": "P6/mmm", "property": "magnetic moments under pressure", "method": {"name": "r²SCAN, from cells of slightly less and more volume with the shape and atoms relaxed, at 0 K", "program": "our DFT code", "known_error": "In our tests of r²SCAN on three strongly magnetic metals, the net moment's fall with pressure was within 12% of the measured one in two of them, but three times too small in YFe₂, and in 29 crystals whose d ln m/d ln V was 1 or more, another meta-GGA found no magnetic order in half, and typically differed by a factor of two in the rest; none of those tests used our PAW files with 4f in the core."}, "notes": ["The remaining notes are on the crystal's structure and ground state.", "Ho is calculated as trivalent, with its 4f electrons held in the core, so their moment and levels are left out. Its PAW file is pslibrary's, regenerated with an added f projector that was set by agreement with VASP.", "r²SCAN puts the magnetic metals Cr, Fe and Co too low in energy beside many of their compounds, so one that has been made can seem unstable, most of all where that element is among its competing phases.", "r²SCAN can give a metal moments that are too large, or that the real one lacks, and can choose the wrong order."], "values": {"log_moment_slope_with_log_volume": 3.07, "hydrostatic_bulk_modulus_GPa": 212}, "structure": {"cell": {"a": 5.008, "c": 2.935}, "sites": [["Ho", "1a", 0, 0, 0], ["Co", "3g", 0.5, 0, 0.5], ["B", "2c", "1/3", "2/3", 0]], "relaxed_in": "r²SCAN", "starting_structure": "a measured one from the Crystallography Open Database"}, "ground_state": {"method": "r²SCAN", "program": "our DFT code", "energy_above_hull_meV_per_atom": 15, "magnetic_order_without_4f_moments": "antiferromagnetic"}, "notes_on_the_results": {"notes": ["With 2% less and more volume (steps of 0.02 in ln V), and the shape and atoms relaxed, in the same magnetic order, the pressure changes by +4.42 and −4.04 GPa, which is a bulk modulus of 212 GPa. Each 1% of volume changes a by 0.32% and c by 0.36%.", "The integral of the spin density's size, which is 0.33 μB per atom, changes by −5.94% when squeezed and by +6.36% when stretched, so d ln m/d ln V is 3.07."]}, "run_times": {"this_property": ["Our DFT code, r²SCAN relaxation in a fixed cell, 6 runs (12 atoms, 672 k-points, spin-polarised): from 27 s (3 steps) to 46 s (4 steps) on 16 vCPUs (AMD EPYC), summing to 3.4 min."]}}